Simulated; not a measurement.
{"formula": "Pr2(C2O4)3·6H2O", "space_group": "P2_1/c", "property": "Bader charges", "method": {"name": "r²SCAN+rVV10, with Bader's analysis of the density", "program": "our DFT code", "known_error": "In our tests on ten compounds of lanthanides with 4f in the core, our DFT code's charge on the lanthanide was 0.03 to 0.08 e higher than VASP's, and no other element's differed by more."}, "notes": ["A Bader charge is not an oxidation state: in a salt it's usually smaller, and in an alloy it also counts how the atoms share the space.", "Our own script averages the atoms' charges, and gives any maximum of the density on a bond between two like atoms of a non-metal or metalloid to those atoms.", "The remaining notes are on the crystal's structure and ground state.", "Pr is calculated as trivalent, with its 4f electrons held in the core, so their moment and levels are left out. Its PAW file is pslibrary's, regenerated with an added f projector that was set by agreement with VASP.", "Pr's filled 4f level can really lie above the anions' bands, and narrow the gap greatly.", "The gap in r²SCAN+rVV10 is usually too narrow, unless a real 4f level lies inside it."], "values": {"mean_charges_e": {"Pr": 2.37, "H": 0.64, "C": 1.75, "O": -1.27}, "mean_basin_volumes_Å3": {"Pr": 16.3, "H": 1.8, "C": 5.1, "O": 16.1}}, "structure": {"cell": {"a": 9.855, "b": 8.006, "c": 10.101, "beta": 98.24}, "sites": [["Pr", "4e", 0.1856, 0.1027, 0.4397], ["H", "4e", 0.1328, 0.7258, 0.4769], ["H", "4e", 0.2555, 0.0792, 0.103], ["H", "4e", 0.2663, 0.7238, 0.4025], ["H", "4e", 0.3761, 0.5088, 0.4229], ["H", "4e", 0.406, 0.1398, 0.097], ["H", "4e", 0.3885, 0.5669, 0.2781], ["C", "4e", 0.023, 0.5828, 0.6657], ["C", "4e", 0.0835, 0.0888, 0.736], ["C", "4e", 0.4928, 0.522, 0.0735], ["O", "4e", 0.0047, 0.1699, 0.9381], ["O", "4e", 0.0557, 0.0081, 0.6277], ["O", "4e", 0.1273, 0.4949, 0.698], ["O", "4e", 0.1879, 0.175, 0.7663], ["O", "4e", 0.185, 0.7113, 0.918], ["O", "4e", 0.3137, 0.1356, 0.0455], ["O", "4e", 0.3762, -0.0036, 0.6077], ["O", "4e", 0.4034, 0.604, 0.3719], ["O", "4e", 0.4025, 0.0724, 0.3526]], "relaxed_in": "r²SCAN+rVV10", "starting_structure": "a measured one from the Crystallography Open Database"}, "ground_state": {"method": "r²SCAN+rVV10", "program": "our DFT code", "energy_above_hull_meV_per_atom": 29, "magnetic_order_without_4f_moments": "none"}, "notes_on_the_results": {"notes": ["The basins leave out 5% of the cell, where the density is under 0.001 electrons per bohr³."]}, "run_times": {"this_property": ["Our DFT code, r²SCAN+rVV10 single point with Bader charges (76 atoms, 54 k-points): 77 s on 16 vCPUs (AMD EPYC)."]}}